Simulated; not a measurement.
{"formula": "Ti2MoS4", "space_group": "C2/m", "property": "electric field gradients and quadrupole couplings", "method": {"name": "r²SCAN", "program": "dft", "known_error": "In our tests on 74 crystals, none a known magnet or with a U, 83 quadrupole couplings lay typically 10% from the measured ones, but small ones can be far off, and in four salts with nearly degenerate d orbitals Fe's Mössbauer splittings were mostly 1.6 to 3 times too large."}, "notes": ["The gradients are for atoms at rest. Vzz is the tensor's principal value of largest size. A coupling is the size of eQVzz/h, for the isotope's tabulated quadrupole moment Q (Stone, IAEA, INDC(NDS)-0833, 2021). A site's number counts its element's sites in the structure's order.", "The remaining notes are on the crystal's structure and ground state.", "Without a U, r²SCAN can turn an insulating sulfide or selenide with moments into a metal, as r²SCAN did GaV₄S₈ in our tests, though most such metals had no gap in HSE06 either.", "r²SCAN can give a metal moments that are too large, or that the real one lacks, and can choose the wrong order."], "caution": "Some of these results are doubtful; see the notes after them.", "structure": {"cell": {"a": 13.282, "b": 3.353, "c": 6.166, "beta": 119.02}, "sites": [["Ti", "4i", 0.2571, 0, 0.217], ["Mo", "2a", 0, 0, 0], ["S", "4i", 0.1142, 0, 0.7845], ["S", "4i", 0.365, 0, 0.6994]], "relaxed_in": "r²SCAN", "starting_structure": "a calculated one from the Open Quantum Materials Database"}, "values": {"sites": {"Ti": {"Vzz_1e21_V_per_m2": -2.42, "asymmetry": 0.01, "isotope": "49Ti", "quadrupole_coupling_size_MHz": 14.5, "highest_NQR_line_MHz": 3.1}, "Mo": {"Vzz_1e21_V_per_m2": 7.37, "asymmetry": 0.64, "isotope": "95Mo", "quadrupole_coupling_size_MHz": 3.92, "highest_NQR_line_MHz": 1.1}, "S1": {"Vzz_1e21_V_per_m2": -2.53, "asymmetry": 0.55, "isotope": "33S", "quadrupole_coupling_size_MHz": 4.25, "highest_NQR_line_MHz": 2.23}, "S2": {"Vzz_1e21_V_per_m2": -3.42, "asymmetry": 0.28, "isotope": "33S", "quadrupole_coupling_size_MHz": 5.74, "highest_NQR_line_MHz": 2.91}}}, "ground_state": {"method": "r²SCAN", "program": "dft", "energy_above_hull_meV_per_atom": 81, "magnetic_order": "antiferromagnetic"}, "notes_on_the_results": {"notes": ["Among the atoms of Ti, Vzz lies along 2 different directions.", "At Mo, S1 and S2, a coarser mesh of k-points may change the gradient by up to a quarter, or by 0.04 × 10²¹ V/m² where it is small.", "The gradients are those of the magnetic state, whose order, uneven filling of the orbitals or slight distortion can give a site a gradient or an asymmetry that the structure's symmetry forbids. Where it makes a site's atoms differ, the largest is given. Vzz runs from −2.53 to +2.46 at S1. An NQR line leaves out the hyperfine field of that order, which would split it.", "The remaining notes are on the crystal's structure and ground state.", "In its magnetic order, a distortion strains the crystal by up to 0.2% and shifts atoms by up to 0.04 Å, which is averaged out in the structure that is given."]}, "run_times": {"this_property": ["r²SCAN single point with electric field gradients, 2 runs (28 atoms, spin-polarised): 73 s (120 k-points) and 3.1 min (224 k-points) on 16 vCPUs."]}}